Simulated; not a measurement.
{"formula": "Ba3CeU2O9", "space_group": "P3m1", "property": "magnetic ground state among collinear orders", "method": {"name": "r²SCAN+U (U = 1 eV on Ce and 1 eV on uranium)", "program": "dft", "known_error": "On oxides and halides of Ce and uranium we have tested it on only two measured magnets, which are too few to give its error."}, "notes": ["The moments are spins alone, and a site's is that within a sphere whose radius is about 0.4 of its atom's shortest bond.", "A label such as U2 counts that element's sites, in the structure's order.", "The values with spin–orbit coupling rest on a further run, with no atom moved and the spins started along c. All the others leave it out. A small change in Ce's spin doesn't show that the coupling matters little.", "The moments on uranium are the spins alone, without the orbital moment, which opposes the spin and is usually as large or larger. The real moments on uranium, and their order, may be quite different, or they may vanish.", "The ground state's two gaps alone don't show whether spin–orbit coupling has inverted the bands.", "In our tests on UO₂, CeO₂ and CeF₃, the gap in r²SCAN+U was about 1 to 3 eV too narrow (against the measured gaps in Chen and Kaltsoyannis, J. Phys. Chem. C 126, 11426, 2022; Lukens et al., Chemical Science, 2023; and Itoh et al., Journal of Luminescence, 2009).", "With spin–orbit coupling a gap in r²SCAN+U is usually too narrow, unless the bands are inverted, so it needn't be nearer the real one than the gap without.", "With a U, an order of the f orbitals can distort a crystal far more than it really does."], "caution": "Some of these results are doubtful; see the notes after them.", "structure": {"cell": {"a": 6.308, "c": 7.824}, "sites": [["Ba", "1a", 0, 0, 0], ["Ba", "1b", "1/3", "2/3", 0.3391], ["Ba", "1c", "2/3", "1/3", 0.656], ["Ce", "1a", 0, 0, 0.4723], ["U", "1b", "1/3", "2/3", 0.8044], ["U", "1c", "2/3", "1/3", 0.1303], ["O", "3d", 0.1787, 0.8213, 0.6243], ["O", "3d", 0.51, 0.49, 0.9575], ["O", "3d", 0.8314, 0.1686, 0.2751]], "relaxed_in": "r²SCAN+U (U = 1 eV on Ce and 1 eV on uranium)", "starting_structure": "a calculated one from the Alexandria database"}, "values": {"magnetic_order": "ferrimagnetic", "kind_of_order_is_decided_in_this_method": false, "net_moment_μB_per_formula_unit": 2.0, "magnetisation_T": 0.086, "site_moments_μB": {"Ce": -0.92, "U2": 0.91, "U1": 1.61, "O2": -0.04}, "with_spin_orbit": {"sizes_of_spin_moments_μB": {"Ce": 0.91, "U": {"from": 0.85, "to": 1.51}}, "net_spin_moment_μB_per_formula_unit": 1.86}, "without_it_on_the_same_k_points": {"sizes_of_spin_moments_μB": {"Ce": 0.92, "U": {"from": 0.91, "to": 1.61}}, "net_spin_moment_μB_per_formula_unit": 2.0}, "list_of_orders": [{"order": "spins opposed in none of the U1–U2 pairs at 4.45 Å, all at 6.41 Å and none of the Ce–U1 pairs at 4.47 Å", "energy_meV_per_magnetic_atom": -1.2}, {"order": "the ground state's order (spins opposed in none of the U1–U2 pairs at 4.45 Å, none at 6.41 Å and all of the Ce–U1 pairs at 4.47 Å)", "energy_meV_per_magnetic_atom": -1.0}, {"order": "spins opposed in 1/3 of the U1–U2 pairs at 4.45 Å, 1/3 at 6.41 Å and 1/3 of the Ce–U1 pairs at 4.47 Å", "energy_meV_per_magnetic_atom": -0.5}, {"order": "spins opposed in all of the U1–U2 pairs at 4.45 Å, all at 6.41 Å and none of the Ce–U1 pairs at 4.47 Å", "energy_meV_per_magnetic_atom": -0.5}, {"order": "parallel spins", "energy_meV_per_magnetic_atom": 0}]}, "ground_state": {"method": "r²SCAN+U", "program": "dft", "energy_above_hull_meV_per_atom": 60}, "notes_on_the_results": {"notes": ["By their coarse meshes of k-points, the list's energies can be several meV off.", "The crystal's relaxation began in space group P-3m1 with 15 atoms in the primitive cell, and didn't keep that symmetry.", "The magnetic order is undecided, since the lowest states are too close to rank with confidence. One of them has opposed spins and no net moment, and the values are for another. Spins are parallel out to 4.45 Å, and opposed in all of the Ce–U1 pairs at 4.47 Å and in all of the Ce–U2 pairs at 4.52 Å. The pairs of U spins that O bridges at over 140° are U–O–U at 4.45 Å (174°).", "No state is clearly lower than this one, of those found from 17 collinear starts. The list's distances and energies, per Ce or U atom, are from rougher runs with fewer k-points, on the structure relaxed from parallel spins. With the full k-points, and relaxed only where that promised a gain, this state lies 1.0 meV per Ce or U atom below parallel spins. Relaxing this order promised next to no gain, so its structure is the one to which the parallel start relaxed. In the rougher runs, an opposed order at −0.4 meV per Ce or U atom has a gap in r²SCAN+U that is 0.14 eV wider than parallel spins'. The list leaves out further states, from −0.4 up.", "The electrons with a U may settle in several states, and this is the lowest that a search found in this cell. The orbitals with a U have less symmetry than the starting structure, and the atoms were free to follow. The moment on Ce is the spin alone, without the orbital moment, which opposes the spin and is usually larger."]}}